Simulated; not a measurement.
{"subject": "a clean grain boundary", "material": "Ir (fcc)", "boundary": "Σ53 (720)[001] symmetric tilt boundary", "method": "Plane-wave PAW DFT in our DFT code, at 0 K, without vibrations or spin–orbit coupling. The cell is a periodic bicrystal of 86 atoms, with two equivalent boundaries about 12 Å apart. r²SCAN relaxed its atoms (to 0.01 eV/Å, from a shaken start in place of the program's test for saddles) and its third vector, with the other two held at r²SCAN's bulk lattice. The boundary's energy is the bicrystal's excess over the perfect crystal, on the same k-points in the plane. The work of separation is the energy to part one boundary into two faces in the same repeat, so it has no plastic work and no larger reconstruction. The faces are as the cut leaves them, and may keep part of the boundary. r²SCAN relaxed the faces on a coarser mesh, and their energy is on the bicrystal's. The values in PBEsol and RPBE are single points on r²SCAN's structures, scaled evenly to each method's own bulk volume. The bicrystal's mesh has 66 k-points, a Gaussian smearing of 0.15 eV is extrapolated to none, and the smooth cutoff's middle is 570 eV in r²SCAN, 450 eV in PBEsol and 450 eV in RPBE. The search for lower electronic states was on for these energies.", "search": "Potentials only proposed the structures. 1,758 trials, many with annealing, varied the grains' slide and the boundary's number of atoms, in repeats of up to 2 coincidence cells. Most ran on the learned potential NEP89, and the learned potential PET-MAD ranked the best. The first two searches, which were independent, ended on the same energy. r²SCAN relaxed 6 candidates, and this is the lowest that ended soundly, or the simplest within 0.003 J/m² plus 0.7% of it. The cut is the weakest that the potential found among 79 flat and wavy ones, with the two weakest compared in r²SCAN.", "lab_check": "This sort missed its lab check, of clean boundaries in metals. The median of three of our higher-energy boundaries stood for a polycrystal. The energies were measured hot, and ours are at 0 K. Works of separation are unchecked.", "our_tests": "These are of samples from all our crystals. Of 62 boundaries searched again, about three times as long and from other seeds, 4 fell by 3 to 5% in energy and no other by over 1%. In 30, grains 1.7 times as thick changed the energy by 1.3% on average (at most 6.5%), and the excess volume by 0.03 Å (10% of its mean). Relaxing 13 again, with no symmetry and the program's own tolerances and test for saddles, left 12 within 0.5%, while one grain of the other transformed. On six, VASP's r²SCAN was within 3% of our DFT code's in the work of separation, and in the energy within 4%, or 0.003 J/m² for a twin of 0.02.", "geometry": {"relation": "The upper grain is the lower one turned by 180° about the boundary's normal.", "disorientation_deg": 31.9, "lower_grain's_directions": {"x": "[001]", "y": "[2-70]"}, "r²SCAN_lattice_constants_A": [3.845, 3.845, 3.845], "in_series": ["symmetric tilt about [001], at 31.9° (the tilt angle, which is 0° on (100))"]}, "boundary_energy_J_m2": {"r²SCAN": 1.99, "PBEsol": 2.16, "RPBE": 1.816}, "work_of_separation_J_m2": {"r²SCAN": 4.62, "PBEsol": 4.86, "RPBE": 3.74}, "agreement": "The methods agree on the sign of the boundary's energy, and span 17% of r²SCAN's value. The methods agree on the sign of the work of separation, and span 24% of r²SCAN's value.", "r²SCAN_form": {"about": "A bond joins atoms within 3.28 Å. An atom is disturbed if its nearest shells, of twelve or more atoms, lie, as a root mean square, over a tenth of the shortest bond from their places in either grain. A hole's radius is the distance from its middle to the nearest nucleus. Counts are for one boundary.", "excess_volume_A3_per_A2": 0.43, "repeat_in_coincidence_cells": 1, "repeat's_area_A2": 53.8, "the_boundary's_plane_is": "no mirror or glide plane", "disturbed_atoms_per_nm2": 33.4, "net_bonds_missing_per_nm2": 31.6, "bonds_cut_in_separation_per_nm2": 27.9, "shortest_distances_A": {"bicrystal": {"Ir–Ir": 2.34}, "bulk": {"Ir–Ir": 2.72}}, "roomiest_hole's_radius_A": {"bicrystal": 2.32, "bulk": 1.92}}, "r²SCAN_sites": {"about": "The 12 most disturbed of the boundary's unlike sites, and then the bulk's.", "columns": ["element", "height_over_the_boundary_A", "in_each_repeat", "bonds", "shortest_bond_A", "mean_bond_A", "voronoi_volume_A3", "bader_charge_e"], "rows": [["Ir", 0.82, 1, 9, 2.34, 2.64, 14.6, -0.08], ["Ir", -0.32, 1, 10, 2.64, 2.75, 16.1, -0.06], ["Ir", -0.31, 1, 10, 2.53, 2.69, 14.7, -0.07], ["Ir", 0.86, 1, 10, 2.48, 2.74, 15.9, -0.06], ["Ir", 1.01, 1, 10, 2.71, 2.77, 17.0, 0.01], ["Ir", -1.72, 1, 10, 2.65, 2.71, 16.0, -0.03], ["Ir", -1.46, 1, 9, 2.34, 2.63, 15.0, 0.01], ["Ir", -0.82, 1, 10, 2.71, 2.79, 17.4, 0.02], ["Ir", -1.57, 1, 10, 2.48, 2.67, 14.9, -0.01], ["Ir", -0.69, 1, 10, 2.7, 2.76, 16.5, 0.01], ["Ir", 1.52, 1, 10, 2.7, 2.73, 16.4, -0.01], ["Ir", 1.38, 1, 10, 2.67, 2.72, 16.0, 0.0], ["Ir", "bulk", null, 12, 2.72, 2.72, 14.2, 0.0]]}, "r²SCAN_other_forms": [{"repeat_in_coincidence_cells": 2, "boundary_energy_J_m2": 2.04, "excess_volume_A3_per_A2": 0.46}, {"repeat_in_coincidence_cells": 2, "boundary_energy_J_m2": 2.045, "excess_volume_A3_per_A2": 0.42}], "r²SCAN_structure": {"about": "The relaxed bicrystal, in Cartesian Å. One boundary lies at z = 11.79, and the other at about 0.", "cell": [[3.845, 0.0, 0.0], [1.922, 13.996, 0.0], [0.0, 0.0, 23.578]], "atoms": ["Ir 3.84 10.89 0.82", "Ir 1.92 2.93 0.86", "Ir 1.92 8.90 1.01", "Ir 3.84 0.99 1.38", "Ir 3.84 7.03 1.52", "Ir 3.84 13.17 2.02", "Ir 1.92 5.23 2.10", "Ir 1.92 11.28 2.46", "Ir 3.84 3.35 2.61", "Ir 3.84 9.37 2.90", "Ir 1.92 1.56 3.18", "Ir 1.92 7.59 3.38", "Ir 1.92 13.66 3.75", "Ir 3.84 5.73 3.91", "Ir 3.84 11.78 4.31", "Ir 1.92 3.91 4.49", "Ir 1.92 9.95 4.79", "Ir 3.84 2.06 5.03", "Ir 3.84 8.11 5.31", "Ir 1.92 0.20 5.54", "Ir 1.92 6.29 5.76", "Ir 1.92 12.33 6.12", "Ir 3.84 4.45 6.34", "Ir 3.84 10.47 6.68", "Ir 1.92 2.59 6.85", "Ir 1.92 8.64 7.17", "Ir 3.84 0.73 7.39", "Ir 3.84 6.81 7.69", "Ir 3.84 12.87 7.90", "Ir 1.92 5.03 8.17", "Ir 1.92 11.01 8.50", "Ir 3.84 3.13 8.67", "Ir 3.84 9.14 9.11", "Ir 1.92 1.25 9.23", "Ir 1.92 7.35 9.63", "Ir 1.92 13.41 9.76", "Ir 3.84 5.46 10.07", "Ir 3.84 11.54 10.22", "Ir 1.92 3.65 10.33", "Ir 1.92 9.70 10.97", "Ir 3.84 1.75 11.10", "Ir 3.84 7.73 11.47", "Ir 3.84 13.85 11.47", "Ir 1.92 3.11 12.61", "Ir 3.84 11.06 12.65", "Ir 3.84 5.10 12.80", "Ir 1.92 13.01 13.16", "Ir 1.92 6.97 13.31", "Ir 1.92 0.83 13.81", "Ir 3.84 8.77 13.89", "Ir 3.84 2.72 14.25", "Ir 1.92 10.64 14.40", "Ir 1.92 4.62 14.69", "Ir 3.84 12.44 14.97", "Ir 3.84 6.41 15.17", "Ir 3.84 0.34 15.54", "Ir 1.92 8.26 15.70", "Ir 1.92 2.22 16.10", "Ir 3.84 10.09 16.28", "Ir 3.84 4.05 16.58", "Ir 1.92 11.94 16.82", "Ir 1.92 5.89 17.10", "Ir 3.84 13.79 17.33", "Ir 3.84 7.70 17.54", "Ir 3.84 1.67 17.90", "Ir 1.92 9.54 18.13", "Ir 1.92 3.53 18.47", "Ir 3.84 11.41 18.64", "Ir 3.84 5.36 18.96", "Ir 1.92 13.26 19.18", "Ir 1.92 7.18 19.48", "Ir 1.92 1.12 19.69", "Ir 3.84 8.96 19.96", "Ir 3.84 2.98 20.29", "Ir 1.92 10.87 20.46", "Ir 1.92 4.86 20.90", "Ir 3.84 12.74 21.02", "Ir 3.84 6.65 21.42", "Ir 3.84 0.59 21.55", "Ir 1.92 8.54 21.86", "Ir 1.92 2.45 22.01", "Ir 3.84 10.34 22.12", "Ir 3.84 4.30 22.76", "Ir 1.92 12.24 22.89", "Ir 1.92 6.27 23.26", "Ir 1.92 0.14 23.26"]}, "run_times": ["search for the boundary's low forms, on the learned potential NEP89 (in LAMMPS) and the learned potential PET-MAD, 2 runs: 984 to 1,244 s each on 16 vCPUs (AMD EPYC).", "r²SCAN relaxation of the bulk, in our DFT code (1 atoms): 14 s on 16 vCPUs (AMD EPYC).", "r²SCAN relaxation of one form of the boundary, with single points of it and of the perfect crystal, in our DFT code, 3 runs (86 to 90 atoms): 499 to 685 s each on 16 vCPUs (AMD EPYC, Intel Xeon).", "r²SCAN relaxation of one form of the boundary, with single points of it and of the perfect crystal, in our DFT code, 3 runs (174 to 178 atoms): 1,076 to 1,818 s each on 32 vCPUs (AMD EPYC, Intel Xeon).", "r²SCAN single points of the bicrystal and the perfect crystal, in our DFT code (86 atoms): 2,801 s on 16 vCPUs (AMD EPYC).", "search for the weakest cut, on the learned potential PET-MAD (86 atoms): 113 s on 16 vCPUs (AMD EPYC).", "r²SCAN relaxation and single point of the cleaved cell, in our DFT code, 2 runs (86 atoms): 3,148 to 3,760 s each on 16 vCPUs (AMD EPYC).", "PBEsol relaxation of the bulk, in our DFT code (1 atoms): 16 s on 16 vCPUs (AMD EPYC).", "PBEsol single points of the bicrystal and the perfect crystal, in our DFT code (86 atoms): 667 s on 16 vCPUs (AMD EPYC).", "PBEsol single point of the cleaved cell, in our DFT code (86 atoms): 866 s on 16 vCPUs (Intel Xeon).", "RPBE relaxation of the bulk, in our DFT code (1 atoms): 12 s on 16 vCPUs (AMD EPYC).", "RPBE single points of the bicrystal and the perfect crystal, in our DFT code (86 atoms): 711 s on 16 vCPUs (AMD EPYC).", "RPBE single point of the cleaved cell, in our DFT code (86 atoms): 1,523 s on 16 vCPUs (Intel Xeon).", "r²SCAN single points of the bicrystal and the perfect crystal, in our DFT code, in which at least one calculation stopped for want of memory, 2 runs: 2,334 to 3,341 s each on 32 vCPUs (AMD EPYC, Intel Xeon).", "r²SCAN single points of the bicrystal and the perfect crystal, in our DFT code, 2 runs (178 atoms): 3,434 to 3,629 s each on 32 vCPUs (AMD EPYC, Intel Xeon)."]}